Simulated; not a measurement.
{"formula": "HfZr8", "space_group": "P6/mmm", "property": "optical response and colour of a metal", "method": {"name": "r²SCAN", "program": "dft", "known_error": "In our tests on 21 metals, its reflectance near 633 nm missed the measured one by 4 percentage points in the median, but by 19 to 28 in copper, TiN and AuAl₂, and in an earlier test by 38 in VN."}, "notes": ["The spectrum is that of independent particles, without local fields or spin–orbit coupling. The free electrons' damping isn't calculated, but taken as 0.1 eV. The transitions between bands are smeared by 0.1 eV, and their lifetimes, which would smooth peaks and dips, are left out.", "A reflectance is a flat surface's at normal incidence, and the colour is that of its mirror reflection in daylight. They and ε are means over polarisations. The film is free-standing and has that mean ε, and the sunlight is AM1.5G. The sphere is far smaller than the wavelength, and a value for a range is a mean over photon energy. The dip is the lowest clear local minimum from 390 to 750 nm, and its place is only rough.", "The lowest plasmon is taken as the first energy at which ε₁ rises through zero with an ε₂ under 2, or under 5 if that zero is sharp. The strongest peak of energy loss can lie far higher. Over 8 eV ε₁ often grazes zero, so the plasmon can be many eV wide, and another zero could have counted. Its energy hasn't been tested against measurement."], "structure": {"cell": {"a": 8.709, "c": 3.148}, "sites": [["Hf", "1a", 0, 0, 0], ["Zr", "2c", "1/3", "2/3", 0], ["Zr", "6k", 0.3318, 0, 0.5]], "relaxed_in": "r²SCAN", "starting_structure": "a guess, made by putting other elements into another crystal's structure, and relaxing or resizing it with learned potentials"}, "values": {"unscreened_plasma_energy_of_free_electrons_eV": 3.79, "least_unscreened_plasma_energy_over_polarisations_eV": 3.73, "polarisation_of_plasmon_and_onset": "none, as they are those of the mean ε", "lowest_plasmon_eV": 8.99, "interband_onset_eV": null, "reflectance_percent": {"450 nm": 58, "550 nm": 57, "633 nm": 55, "650 nm": 55}, "permittivity_at_633_nm": {"ε1": 4.0, "ε2": 24}, "dip_in_reflectance": {"wavelength_nm": 630, "reflectance_percent": 55}, "interband_ε2": {"0.5 eV": 63, "0.75 eV": 48, "1 eV": 38, "1.25 eV": 34, "1.5 eV": 28, "2 eV": 24, "3 eV": 19, "5 eV": 7.7}, "colour_CIELAB": {"L*": 80, "a*": -1, "b*": -1, "C*": 1}, "sunlight_absorbed_by_an_opaque_piece_percent": 40, "daylight_through_a_10_nm_film_percent": 17, "width_of_hyperbolic_range_eV": 0.0, "absorption_of_a_small_sphere_in_water_um2_per_um3": {"400 to 700 nm": 11, "700 to 1350 nm": 4.5}, "mean_interband_ε2_from_800_to_2500_nm": 41}, "ground_state": {"method": "r²SCAN", "program": "dft", "energy_above_hull_meV_per_atom": 0, "magnetic_order": "none"}, "notes_on_the_results": {"notes": ["The free electrons' plasma energy is 3.79 eV (3.7 across c and 3.9 along c). The mean ε₁ first rises through zero at 1.03 eV, but with an ε₂ of 39 that is too damped to count as a plasmon. The lowest zero that is sharp, or has little loss, is the plasmon at 8.99 eV.", "The mean ε₂ of the transitions between bands is already over 1 at 0.3 eV, the lowest energy that is looked at, so no onset is given. A clear window, in which it stays under 1 just above the plasmon, is looked for only where the plasmon lies under 5 eV.", "At 633 nm, by axis, ε is −0.78 + 25i across c and 14 + 20i along c. Depending on the polarisation, it reflects 58% across c and 49% along c, a contrast of 9 points.", "The absorption of a small sphere of it in water has no strong, clear peak between 0.5 and 5 eV, but rises to 69 μm² per μm³ by 5 eV. The sphere's plasmon needs ε₁ near −3.5 and a small ε₂.", "From 0.91 eV to 3.01 eV, ε₁ is negative for one polarisation and positive for another. But to count as hyperbolic it has to be larger in size than ε₂ in both, and no such range is 0.05 eV wide. Within that stretch it comes nearest at 1.72 eV, where ε is −3.8 + 29i across c and 9.8 + 18i along c."]}, "run_times": {"this_property": ["r²SCAN single point with independent-particle optics (9 atoms, 350 k-points, 169 bands, k·p interpolation between the k-points): 2.0 min on 4 vCPUs (AMD EPYC)."]}}